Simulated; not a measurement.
{"formula": "Gd3Al4AmO12", "space_group": "Pm", "property": "magnetic ground state among collinear orders", "method": {"name": "r²SCAN", "program": "dft", "known_error": "On compounds of Ce, Yb and the actinides in our tests, it told rightly whether a magnet has a net moment or is an antiferromagnet in 29 of 41, and gave moments to 30 of 43 that have no magnetic order."}, "notes": ["The moments are spins alone, and a site's is that within a sphere whose radius is about 0.4 of its atom's shortest bond.", "A label such as Gd1 counts that element's sites, in the structure's order.", "The values with spin–orbit coupling rest on a further run, with no atom moved and the spins started along c. All the others leave it out.", "Nearly all the compounds of Am from which the hull is built are copies of like elements' compounds, so a missing competing phase is likelier than usual.", "A partly filled 5f shell has several states in r²SCAN, and a calculation can end in one that is up to 0.1 eV per atom above the lowest, with another gap and another ranking of the magnetic orders. In our tests against measurement, r²SCAN bound trivalent americium too weakly, by about 0.8 eV for each Am atom, and tetravalent by 0.4. So it can make americium divalent where it really isn't.", "The moments on americium are the spins alone, without the orbital moment. In trivalent americium, the usual kind, the orbital moment cancels the spin, so americium may really have no moment.", "r²SCAN puts the filled 5f levels of americium too high and the empty ones too low, so the real gap may be much wider than r²SCAN's, as it was by 1.5 to 2 eV in our tests of three dioxides.", "With spin–orbit coupling a gap in r²SCAN is usually too narrow, so it needn't be nearer the real one than the gap without."], "caution": "Some of these results are doubtful; see the notes after them.", "structure": {"cell": {"a": 5.26, "b": 7.477, "c": 5.302, "beta": 89.88}, "sites": [["Gd", "1a", 0, 0, 0], ["Gd", "1a", 0.486, 0, 0.4965], ["Gd", "1b", 0.4989, 0.5, 0.4244], ["Al", "2c", 0.4921, 0.2484, 0.9596], ["Al", "2c", 0.9911, 0.2489, 0.4615], ["Am", "1b", 0.9857, 0.5, 0.9336], ["O", "1a", 0.5625, 0, 0.9416], ["O", "1a", 0.9218, 0, 0.4499], ["O", "1b", 0.0609, 0.5, 0.4626], ["O", "1b", 0.4308, 0.5, 0.9785], ["O", "2c", 0.2062, 0.2141, 0.7458], ["O", "2c", 0.2754, 0.2103, 0.2443], ["O", "2c", 0.7036, 0.2866, 0.6716], ["O", "2c", 0.7747, 0.2805, 0.176]], "relaxed_in": "r²SCAN", "starting_structure": "a guess, made by putting other elements into another crystal's structure, with its cell estimated from like compounds, by learned potentials and a fit to DFT's volumes"}, "values": {"magnetic_order": "ferrimagnetic", "kind_of_order_is_decided_in_this_method": false, "net_moment_μB_per_formula_unit": 1.0, "magnetisation_T": 0.056, "site_moments_μB": {"Gd1": 6.87, "Gd2": -6.87, "Gd3": 6.87, "Am": -5.45}, "with_spin_orbit": {"sizes_of_spin_moments_μB": {"Gd": 6.84, "Am": 5.26}, "net_spin_moment_μB_per_formula_unit": 1.14}, "without_it_on_the_same_k_points": {"sizes_of_spin_moments_μB": {"Gd": 6.87, "Am": 5.45}, "net_spin_moment_μB_per_formula_unit": 1.0}, "list_of_orders": [{"order": "the ground state's order (spins opposed in none of the Am–Am pairs at 5.26 Å, none at 5.30 Å, none at 7.48 Å, all of the Gd1–Gd2 pairs at 3.67 Å, all of the Gd2–Gd3 pairs at 3.76 Å and all of the Am–Gd3 pairs at 3.65 Å)", "energy_meV_per_magnetic_atom": -3.7}, {"order": "spins opposed in none of the Am–Am pairs at 5.26 Å, none at 5.30 Å, half at 7.48 Å, all of the Gd1–Gd2 pairs at 3.67 Å, half of the Gd2–Gd3 pairs at 3.76 Å and all of the Am–Gd3 pairs at 3.65 Å", "energy_meV_per_magnetic_atom": -2.7}, {"order": "Am opposed to Gd (spins opposed in none of the Am–Am pairs at 5.26 Å, none at 5.30 Å, none at 7.48 Å, none of the Gd1–Gd2 pairs at 3.67 Å, none of the Gd2–Gd3 pairs at 3.76 Å and all of the Am–Gd3 pairs at 3.65 Å)", "energy_meV_per_magnetic_atom": -2.1}, {"order": "spins opposed in all of the Am–Am pairs at 5.26 Å, all at 5.30 Å, none at 7.48 Å, all of the Gd1–Gd2 pairs at 3.67 Å, all of the Gd2–Gd3 pairs at 3.76 Å and none of the Am–Gd3 pairs at 3.65 Å", "energy_meV_per_magnetic_atom": -1.0}, {"order": "parallel spins", "energy_meV_per_magnetic_atom": 0}]}, "ground_state": {"method": "r²SCAN", "program": "dft", "energy_above_hull_meV_per_atom": 5}, "notes_on_the_results": {"notes": ["By their coarse meshes of k-points, the list's energies can be several meV off.", "The magnetic order is undecided, since the lowest states are too close to rank with confidence. One of them has opposed spins and no net moment, and the values are for another. Gd spins are opposed in all of the Gd1–Gd2 pairs at 3.67 Å and in all at 3.69 Å. The pairs of Am spins that O bridges at over 140° are Am–O–Am at 5.26 Å (170°) and 5.30 Å (163°).", "This is the lowest state found from 36 collinear starts. The list's distances and energies, per Gd or Am atom, are from rougher runs with fewer k-points, on the structure relaxed from parallel spins. With the full k-points, and relaxed only where that promised a gain, this state lies 3.6 meV per Gd or Am atom below parallel spins. Relaxing this order promised next to no gain, so its structure is the one to which the parallel start relaxed. The gap depends on the order: in r²SCAN and on the same k-points, another state, with opposed spins and no net moment, has a gap that is 0.05 eV wider. The list leaves out further states, from −2.0 up."]}}